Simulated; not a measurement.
{"formula": "Fe2B2O5", "space_group": "P-1", "property": "the band gap in LAK, TASK, mTASK or HLE17, semilocal stand-ins for a hybrid", "method": {"name": "a meta-GGA made for gaps, starting from the crystal as relaxed in r²SCAN+U (U = 2.5 eV on Fe)", "program": "VASP 6.6.1", "settings": {"functional": "mTASK"}, "run_in": "mTASK", "in_general": "Each meta-GGA is self-consistent on the ground state's structure and magnetic order, without spin–orbit coupling. Against measured gaps, our mean signed errors for s–p semiconductors and for insulators over 4.5 eV were: TASK +0.1 and −0.5 eV, mTASK +0.4 and +0.5, LAK −0.2 and −2.4, HLE17 −0.3 and −1.7, and r²SCAN −0.6 and −2.5. All were low for oxides with empty d shells, and TASK averaged −0.7 in oxides and fluorides. VASP gives the levels, and our own scripts find the band edges. Any check in GPAW calls Libxc through a wrapper of our own for LAK and HLE17, and makes some of its PAW files afresh."}, "values": {"band_gap_in_mTASK_in_eV": 1.94, "excess_of_the_least_direct_gap_over_the_band_gap_in_mTASK_in_eV": 0}, "structure": {"cell": {"a": 3.265, "b": 6.134, "c": 9.395, "alpha": 104.11, "beta": 90.67, "gamma": 91.83}, "sites": [["Fe", "2i", 0.2373, 0.3636, 0.101], ["Fe", "2i", 0.2652, 0.7908, 0.6373], ["B", "2i", 0.3038, 0.3204, 0.6454], ["B", "2i", 0.3349, 0.8748, 0.1692], ["O", "2i", 0.2139, 0.0866, 0.1792], ["O", "2i", 0.2355, 0.2728, 0.4994], ["O", "2i", 0.2556, 0.5255, 0.7387], ["O", "2i", 0.262, 0.6904, 0.0571], ["O", "2i", 0.4408, 0.1419, 0.7032]], "relaxed_in": "r²SCAN+U (U = 2.5 eV on Fe)", "starting_structure": "a calculated one from the Materials Project"}, "notes_on_the_results": {"notes": ["Band gap in mTASK, by VASP, on the structure and in the magnetic order that r²SCAN+U gave: 1.94 eV, direct. That is in the zone of the magnetic cell, which is twice as large as the crystal's primitive cell and folds its bands. It has no U, but was started by a run in r²SCAN with one, in the ground state's filling of the d orbitals, and kept that filling.", "Band gap in r²SCAN+U itself, by our DFT code in the ground state: 2.87 eV, indirect.", "Moments within atomic spheres in mTASK: Fe 3.50 μB (r²SCAN+U has 3.43)."]}, "run_times": {"this_calculation": ["VASP, mTASK ground state and band-edge search, including its r²SCAN+U start (36 atoms, 32 k-points, spin-polarised): 2.2 h on 16 vCPUs (AMD EPYC)."]}}